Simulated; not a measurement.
{"formula": "Mn2SiO4", "space_group": "Pnma", "property": "the elastic constants, and the bulk, shear and Young's moduli", "method": {"name": "small strains, starting from the crystal as relaxed in LAK", "program": "VASP 6.6.1", "run_in": "LAK", "as_run": ["VASP strained the relaxed crystal, in LAK."], "in_general": "The cell is strained slightly along each independent direction, its atoms are relaxed, and the elastic constants are read from the stresses, in the ground state's own method and magnetic order. The moduli are Hill's means for a dense polycrystal at 0 K. They say how a perfect crystal gives at first, and nothing of when it yields or breaks. Our DFT code, VASP or ABINIT gives the forces and stresses, and our own scripts fit the constants to them. Outside our DFT code they also relax the atoms, and they correct VASP's stress for its cutoff."}, "notes": ["VASP strained the relaxed crystal, in LAK."], "structure": {"cell": {"a": 10.637, "b": 6.286, "c": 4.916}, "sites": [["Mn", "4a", 0, 0, 0], ["Mn", "4c", 0.2182, 0.25, 0.4871], ["Si", "4c", 0.4029, 0.25, 0.9272], ["O", "4c", 0.0457, 0.25, 0.7101], ["O", "4c", 0.4058, 0.25, 0.2565], ["O", "8d", 0.1638, 0.5419, 0.2872]], "relaxed_in": "LAK", "starting_structure": "a measured one from the Crystallography Open Database"}, "values": {"bulk_modulus_in_GPa": 130, "shear_modulus_in_GPa": 52, "Young's_modulus_in_GPa": 139}, "notes_on_the_results": {"notes": ["Elastic constants in GPa (atoms relaxed under strains of about 1%, x along a and y in the plane of a and b): C₁₁ = 169, C₁₂ = 93.0, C₁₃ = 86.5, C₂₂ = 216, C₂₃ = 93.4, C₃₃ = 255, C₄₄ = 50.6, C₅₅ = 52.1, C₆₆ = 42.3.", "A polycrystal, by Hill's mean: bulk modulus 130 GPa, shear modulus 52.5 GPa, Young's modulus 139 GPa, Poisson's ratio 0.32."]}, "run_times": {"this_calculation": ["The learned potential PET-OMat, finite-difference Hessian to precondition DFT's relaxation, 7 runs (28 atoms): 10 to 12 s each on 4 vCPUs (Intel Xeon), summing to 79 s.", "VASP, LAK relaxation in a fixed cell for the elastic constants, 7 runs (28 atoms, 60 k-points, spin-polarised): from 12 min (3 steps) to 31 min (5 steps) on 32 vCPUs, summing to 2.8 h.", "Together these used 88 vCPU-hours."]}}